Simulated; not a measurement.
{"formula": "LaPoI", "space_group": "Pmmn", "property": "spin–orbit splittings at the band edges", "method": {"name": "r²SCAN with spin–orbit coupling", "program": "dft", "known_error": "In our tests on 11 semiconductors with no atom heavier than tellurium, r²SCAN's split-off energies were typically 5% under the measured ones (in Carrier and Wei, arXiv:cond-mat/0403409), while its gaps are usually too narrow, and its spin splittings have had only one test against measurement (Sakano et al., arXiv:1205.3005)."}, "notes": ["The bands, and so the gap, were made self-consistent with spin–orbit coupling, with no atom moved.", "The crystal has an inversion, which with time reversal keeps every level twofold, so no band's spins are split.", "Coordinates of k are in the reciprocal axes of the conventional cell.", "The remaining notes are on the crystal's structure and ground state.", "Nearly all the compounds of Po from which the hull is built are copies of like elements' compounds, so a missing competing phase is likelier than usual.", "Without spin–orbit coupling, the gap in r²SCAN+rVV10 of a compound of Pb, Bi or Po can be far wider than the real one, as it is in PbTe and Bi₂Te₃.", "With spin–orbit coupling a gap in r²SCAN+rVV10 is usually too narrow, so it needn't be nearer the real one than the gap without."], "values": {"r²SCAN_gap_without_the_coupling_eV": 1.94, "r²SCAN_gap_with_the_coupling_eV": 1.36, "valence_top_at": "zone-boundary point k = (0, 0, 0.5)", "conduction_bottom_at": "near k = (0.47, 0.07, 0)", "valence_spin_splitting_meV": 0, "valence_spin_splitting_coefficient_α_eV_Å": 0, "conduction_spin_splitting_meV": 0, "conduction_spin_splitting_coefficient_α_eV_Å": 0}, "structure": {"origin_choice": 2, "cell": {"a": 4.663, "b": 6.5, "c": 8.785}, "sites": [["La", "2a", 0.25, 0.25, 0.1496], ["Po", "2b", 0.25, 0.75, 0.118], ["I", "2b", 0.25, 0.75, 0.6034]], "relaxed_in": "r²SCAN+rVV10", "starting_structure": "a guess, made by putting other elements into another crystal's structure, with its cell estimated from like compounds, by learned potentials and a fit to DFT's volumes"}, "ground_state": {"method": "r²SCAN+rVV10", "program": "dft", "energy_above_hull_meV_per_atom": 72, "magnetic_order": "none"}, "notes_on_the_results": {"notes": ["Without the coupling, neither edge is a threefold level that lies clear of the other bands, so no split-off energy is given."]}, "run_times": {"this_property": ["r²SCAN single point, 2 runs (6 atoms): 9 s (36 k-points) and 22 s (144 k-points) on 4 vCPUs (Intel Xeon).", "r²SCAN single point with band energies, 3 runs (6 atoms, 36 k-points): from 10 s (bands at 7 k-points) to 23 s (bands at 79 k-points) on 4 vCPUs (Intel Xeon), summing to 52 s.", "r²SCAN+SOC single point with band energies (6 atoms, 36 k-points, with a search for the band edges over many further k-points): 3.5 min on 16 vCPUs (Intel Xeon).", "Together these used 62 vCPU-minutes."]}}